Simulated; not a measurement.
{"stack_from_the_bottom_up": "Cu(111) | Si-terminated CoSi2(111), in a second orientation", "subject": "The electrical resistance and the adhesion of a clean, sharp join of two conductors, as at the floor of a via in a chip's wiring.", "series": ["Sharp joins of CoSi2 and Cu (what changes is their faces or their orientation, and with those the strains of the match)"], "method": {"structure": "Plane-wave PAW r²SCAN in our DFT code, at 0 K, with a smooth cutoff centred on 510 eV and no spin–orbit coupling. The slab has 71 atoms and 38 Å², with vacuum beyond it and a dipole correction. Its crystals share one plane lattice, at which each bulk was relaxed along the normal. Each lead's outer planes keep that bulk's spacing, and the upper ones move as one block. The rest was relaxed with 22 k-points in the plane and 0.2 eV of Gaussian smearing, without spin.", "search": "The learned potentials PET-MAD-XS and PET-MAD proposed forms, in 360 relaxations and short anneals. Those varied each crystal's translation and twin, and the number of each lead's atoms at its face (by whole formula units), which come from or go to its bulk. 2 of 2 independent searches ended within 0.01 J/m² of PET-MAD's lowest. r²SCAN relaxed 7 forms, and the lowest that kept both leads' crystals whole is given, whose start PET-MAD had put 0.02 J/m² over its own. The faces, their terminations and orientation, and the repeat were chosen, and not searched. The interfaces were kept sharp, so mixing and reaction weren't tried.", "resistance": "Landauer transmission at zero bias between two semi-infinite perfect crystals, from plane-wave PAW DFT in our DFT code, in r²SCAN, PBEsol and LAK (the meta-GGA of Lebeda, Aschebrock and Kümmel), all on one structure. The junction's potential comes from a slab of 133 atoms, with about 15 Å or more of each crystal, k-points that span 38 Å or more, a Gaussian smearing of 0.1 eV and no search for lower electronic states. Each crystal's potential comes from a bulk run of its own. The plane waves fade out smoothly around 510 eV in r²SCAN, 390 eV in PBEsol and 570 eV in LAK. The conductance per area, G, is averaged over the electrons' energies at 300 K, with the atoms at rest, and is summed over 130 inequivalent k-points in r²SCAN, on a fixed mesh of 16×16. With G₁ and G₂ the perfect crystals' ballistic conductances, the specific resistance is 1/G − (1/G₁ + 1/G₂)/2, a formula that takes the arriving electrons' directions to be randomised. 1 fΩ m² is 10⁻¹⁵ Ω m².", "adhesion": "The work of adhesion parts two materials. A bare lead is left with a perfect, pure face, for which any atoms come from or go to its bulk. Each half keeps the stack's plane lattice, and was shaken and relaxed by r²SCAN, with no search for reconstructions. The energies are single points with 48 k-points and 0.15 eV of smearing, extrapolated to none, each with a search for lower electronic states, which tries other magnetic orders in r²SCAN only. PBEsol and RPBE use r²SCAN's structures, scaled evenly to their own mean volume of the two leads."}, "checks_and_errors": {"resistance": "This method missed its lab check. On sharp joins of 27 pairs of elemental metals, the main method differed from the resistances measured in cold, mostly sputtered multilayers by a factor of 1.8 on average, with 16 too high, and several off by over threefold. A magnet counted by a quarter of the sum of its two spins' resistances. Without the 4 pairs that mix most in those samples the mean factor was 1.6. Where two pairs' measurements differ by over 75%, it ordered them rightly 83% of the time. Through a layer of h-BN it was many orders of magnitude under the one measurement, whose transferred sheet may not have been in clean contact. We found no usable measurement for a conducting liner, a residue or a compound's join. As a second code, SIESTA with TBtrans repeated 88 of our smaller junctions in PBEsol, on the same structures and by the same formula. Of those, 53 had a liner or residue, and 81 were drawn at random. It gave no result on 2 more. It hadn't finished 2 more. Our DFT code's whole resistance differed from SIESTA's by a median 1.9%, and by at most 17%.", "adhesion": "Works of adhesion missed our lab check, on 12 similar pairs, nearly all with Cu. Clean cells at 0 K differed from the measurements, most of which were made hot, by 99% of their size on average (10 too high).", "our_tests_of_these_stacks": "In 12 stacks, longer leads with refined k-points moved the resistance by under 4%, but by 9% through graphene. In eight, denser k-points moved the work by under 1%. Relaxing 4 Å more of each lead moved the work by up to 3%, and the resistance by up to 4% in six joins and by 5, 9 and 21% through three crystalline films. In 12 joins drawn at random, a search of twice the effort from another seed found a form over 0.01 J/m² lower once, by 0.02 J/m². Another orientation can change both values far more. ", "limits": "A real join is often rough, mixed or contaminated. A small repeat has no widely spaced misfit dislocations, and fixes the crystals' orientation and strain."}, "layers_in_r²SCAN": {"lower Cu": {"crystal": "fcc", "surface_cells": 7, "principal_strains_in_the_plane_percent": [-1.3, -1.3], "strain_along_the_normal_percent": 0.9}, "upper CoSi2": {"crystal": "fluorite", "surface_cells": 3, "principal_strains_in_the_plane_percent": [1.4, 1.4], "strain_along_the_normal_percent": -1.0, "least_angle_between_its_closest_rows_and_those_of_the_crystal_below_deg": 11}, "atoms_added_to_the_lower_and_the_upper_lead's_perfect_face": [0, 0]}, "resistance": {"by_method": {"r²SCAN": {"specific_resistance_fOhm_m2": 1.77, "conductance_per_fOhm_m2": 0.3531, "perfect_crystal's_ballistic_conductance_per_fOhm_m2": {"lower Cu": 1.12, "upper CoSi2": 0.817}, "percent_of_channels_reflected": {"lower Cu": 68.5, "upper CoSi2": 56.8}, "percent_that_must_reflect_for_want_of_a_channel_at_the_same_wavevector_of_this_cell": {"lower Cu": 28.0, "upper CoSi2": 1.0}, "change_in_the_resistance_on_every_other_k_point_percent": 2.3}, "PBEsol": {"specific_resistance_fOhm_m2": 1.68, "conductance_per_fOhm_m2": 0.3657, "perfect_crystal's_ballistic_conductance_per_fOhm_m2": {"lower Cu": 1.12, "upper CoSi2": 0.828}, "percent_of_channels_reflected": {"lower Cu": 67.3, "upper CoSi2": 55.8}, "percent_that_must_reflect_for_want_of_a_channel_at_the_same_wavevector_of_this_cell": {"lower Cu": 26.0, "upper CoSi2": 0.0}, "change_in_the_resistance_on_every_other_k_point_percent": 1.7}, "LAK": {"specific_resistance_fOhm_m2": 1.85, "conductance_per_fOhm_m2": 0.3427, "perfect_crystal's_ballistic_conductance_per_fOhm_m2": {"lower Cu": 1.12, "upper CoSi2": 0.803}, "percent_of_channels_reflected": {"lower Cu": 69.4, "upper CoSi2": 57.3}, "percent_that_must_reflect_for_want_of_a_channel_at_the_same_wavevector_of_this_cell": {"lower Cu": 28.0, "upper CoSi2": 0.0}, "change_in_the_resistance_on_every_other_k_point_percent": 2.9}}, "range_across_methods_as_percent_of_their_mean": 9.3, "what_it_adds_to_a_via_of_10_by_10_nm_in_r²SCAN_ohm": 17.7, "specific_resistance_if_the_join_scattered_every_electron_at_random_from_r²SCAN's_leads_fOhm_m2": 1.06}, "adhesion": {"lower Cu | upper CoSi2": {"work_of_adhesion_J_m2": {"r²SCAN": 2.64, "PBEsol": 2.79, "RPBE": 1.94}, "work_functions_of_the_parted_faces_in_r²SCAN_eV": {"lower half": 4.91, "upper half": 5.13}}}, "other_low_forms": [{"r²SCAN_energy_over_the_given_form_J_m2": 0.006, "r²SCAN_specific_resistance_fOhm_m2": 2.17}], "bonds_and_charges_in_r²SCAN": {"lower Cu | upper CoSi2": {"spacing_of_the_two_first_layers_A": 1.95, "their_ranges_of_heights_A": [0.24, 0.0], "pairs_of_the_two_materials": {"Cu-Si": {"shortest_A": 2.27, "within_2.92_A": {"per_nm2": 29.2, "mean_A": 2.59}}, "Cu-Co": {"shortest_A": 2.53, "within_3.14_A": {"per_nm2": 18.6, "mean_A": 2.78}}}, "atoms_at_the_interface": {"lower Cu": {"Cu": {"atoms": 7, "mean_bader_charge_e": -0.03}}, "upper CoSi2": {"Si": {"atoms": 3, "mean_bader_charge_e": 0.44}}}}, "the leads' deeper relaxed planes": {"lower Cu": {"Cu": {"atoms": 14, "mean_bader_charge_e": 0.0}}, "upper CoSi2": {"Si": {"atoms": 9, "mean_bader_charge_e": 0.55}, "Co": {"atoms": 3, "mean_bader_charge_e": -1.1}}}, "net_bader_charge_e_per_nm2": {"lower Cu": -0.5, "upper CoSi2": 0.5}}, "structure": {"about": "The relaxed slab. Its first 14 atoms and its next 18 are perfect crystal, which the lower and the upper lead continue.", "cell_A": [[6.5999, 0.0, 0.0], [-3.3, 5.7157, 0.0], [0.0, 0.0, 34.0]], "atoms_A": [["Cu", 2.829, 4.355, 8.584], ["Cu", 5.657, 1.089, 8.584], ["Cu", -1.414, 3.538, 8.584], ["Cu", 1.414, 0.272, 8.584], ["Cu", 0.943, 2.722, 8.584], ["Cu", 0.471, 5.171, 8.584], ["Cu", 3.3, 1.905, 8.584], ["Cu", 1.886, 5.444, 6.5], ["Cu", 4.714, 2.177, 6.5], ["Cu", -2.357, 4.627, 6.5], ["Cu", 0.471, 1.361, 6.5], ["Cu", 0.0, 3.81, 6.5], ["Cu", 2.829, 0.544, 6.5], ["Cu", 2.357, 2.994, 6.5], ["Si", 1.244, 1.1, 22.701], ["Si", 4.544, 3.005, 22.701], ["Si", 1.244, 4.91, 22.701], ["Co", 3.444, 4.91, 23.439], ["Co", 3.444, 1.1, 23.439], ["Co", 0.144, 3.005, 23.439], ["Si", 5.644, 1.1, 24.177], ["Si", 2.344, 3.005, 24.177], ["Si", -0.956, 4.91, 24.177], ["Si", 3.444, 1.1, 25.74], ["Si", 0.144, 3.005, 25.74], ["Si", 3.444, 4.91, 25.74], ["Co", -0.956, 4.91, 26.478], ["Co", 5.644, 1.1, 26.478], ["Co", 2.344, 3.005, 26.478], ["Si", 1.244, 1.1, 27.216], ["Si", 4.544, 3.005, 27.216], ["Si", 1.244, 4.91, 27.216], ["Cu", 5.661, 1.087, 14.958], ["Cu", -1.392, 3.554, 14.92], ["Cu", 1.424, 0.244, 14.926], ["Cu", 0.987, 2.725, 14.721], ["Cu", 0.452, 5.178, 14.927], ["Cu", 3.28, 1.934, 14.717], ["Cu", 2.817, 4.316, 14.716], ["Cu", 4.745, 2.192, 12.769], ["Cu", -2.345, 4.617, 12.741], ["Cu", 0.476, 1.326, 12.772], ["Cu", 0.006, 3.82, 12.743], ["Cu", 2.82, 0.537, 12.742], ["Cu", 2.36, 2.992, 12.656], ["Cu", 1.86, 5.457, 12.77], ["Cu", 3.779, 3.265, 10.641], ["Cu", 3.29, 5.71, 10.674], ["Cu", -0.464, 2.442, 10.673], ["Cu", -0.944, 4.897, 10.665], ["Cu", 1.881, 1.624, 10.644], ["Cu", 1.408, 4.087, 10.643], ["Cu", 4.243, 0.825, 10.673], ["Si", 3.496, 1.052, 16.796], ["Si", 0.093, 2.966, 16.795], ["Si", 3.453, 4.96, 16.795], ["Co", -0.951, 4.897, 17.313], ["Co", 5.647, 1.088, 17.49], ["Co", 2.349, 2.994, 17.215], ["Si", 1.278, 1.104, 18.129], ["Si", 4.52, 3.012, 18.13], ["Si", 1.247, 4.865, 18.13], ["Si", 5.646, 1.09, 19.73], ["Si", 2.347, 2.995, 19.616], ["Si", -0.953, 4.899, 19.646], ["Co", 1.245, 4.883, 20.394], ["Co", 1.264, 1.098, 20.394], ["Co", 4.532, 3.007, 20.395], ["Si", 3.453, 1.087, 21.137], ["Si", 0.14, 2.994, 21.137], ["Si", 3.449, 4.91, 21.137]]}, "run_times": ["r²SCAN relaxation of a bulk crystal, in our DFT code, 2 runs (1 to 3 atoms): 4 to 5 s each on 8 vCPUs (AMD EPYC).", "r²SCAN relaxation of the bulk crystals on their common plane lattice, in our DFT code (3 atoms): 45 s on 16 vCPUs (AMD EPYC).", "search for the stack's forms with the learned potentials PET-MAD-XS and PET-MAD, 2 runs (71 atoms): 293 to 314 s each on 16 vCPUs (Intel Xeon).", "r²SCAN relaxation of the stack, in our DFT code, 7 runs (70 to 71 atoms): 101 to 148 s each on 16 vCPUs (AMD EPYC).", "r²SCAN single point of a strained bulk crystal, in our DFT code (1 atoms): 12 s on 16 vCPUs (AMD EPYC).", "r²SCAN single point, in our DFT code, 4 runs (35 to 71 atoms): 330 to 2,642 s each on 16 vCPUs (AMD EPYC, Intel Xeon).", "r²SCAN relaxation of one of the parted halves, in our DFT code, 2 runs (35 to 36 atoms): 42 to 84 s each on 16 vCPUs (AMD EPYC).", "PBEsol relaxation of a bulk crystal, in our DFT code, 2 runs (1 to 3 atoms): 6 to 8 s each on 8 vCPUs (AMD EPYC).", "PBEsol single point, in our DFT code, 3 runs (35 to 71 atoms): 245 to 1,134 s each on 16 vCPUs (Intel Xeon).", "RPBE relaxation of a bulk crystal, in our DFT code, 2 runs (1 to 3 atoms): 6 to 11 s each on 8 vCPUs (AMD EPYC).", "RPBE single point, in our DFT code, 3 runs (35 to 71 atoms): 211 to 637 s each on 16 vCPUs (AMD EPYC, Intel Xeon).", "r²SCAN transmission in our DFT code, 2 runs (133 atoms): 49 to 55 s each on one H100.", "PBEsol transmission in our DFT code (133 atoms): 46 s on one H100.", "LAK transmission in our DFT code (133 atoms): 54 s on one H100."]}